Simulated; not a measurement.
{"formula": "IF3", "space_group": "Pnma", "property": "band gap under pressure", "method": {"name": "r²SCAN+rVV10, from cells of slightly less and more volume with the shape and atoms relaxed, at 0 K", "program": "dft", "known_error": "In our tests of r²SCAN on nine mostly stiff crystals without moments, the gap's dE/d ln V was on average 1.0 eV from the measured one and its dE/dP 7 meV per GPa, though a soft crystal's error per GPa can be many times that."}, "notes": ["Its molecules, chains or layers are only weakly bound to one another, so the modulus, and any slope per GPa, is rough.", "The slopes leave out spin–orbit coupling, which can change them.", "The remaining notes are on the crystal's structure and ground state.", "In a crystal of molecules, the gap in r²SCAN+rVV10 was typically 35 to 45% narrower than by G₀W₀ in our tests."], "structure": {"cell": {"a": 8.586, "b": 6.608, "c": 4.612}, "sites": [["I", "4c", 0.1876, 0.25, -0.0073], ["F", "4c", 0.0662, 0.25, 0.3335], ["F", "8d", 0.1672, 0.548, 0.0617]], "relaxed_in": "r²SCAN+rVV10", "starting_structure": "a calculated one from the Materials Project"}, "values": {"gap_slope_with_pressure_meV_per_GPa": -86.1, "gap_slope_with_log_volume_eV": 1.91, "least_direct_gap_slope_with_log_volume_eV": 1.42, "hydrostatic_bulk_modulus_GPa": 22.2}, "ground_state": {"method": "r²SCAN+rVV10", "program": "dft", "energy_above_hull_meV_per_atom": 101, "band_gap_eV": 2.52, "band_gap_with_spin_orbit_eV": 2.53, "magnetic_order": "none"}, "notes_on_the_results": {"notes": ["With 2% less and more volume (steps of 0.02 in ln V), and the shape and atoms relaxed, the pressure changes by +0.48 and −0.41 GPa, which is a bulk modulus of 22.2 GPa. Each 1% of volume changes a by 0.50%, b by 0.15% and c by 0.35%.", "The r²SCAN+rVV10 gap changes by −39 meV when squeezed and by +37 meV when stretched, so dE/d ln V is 1.91 eV and dE/dP is −86.1 meV per GPa.", "The least direct gap changes by −29 meV when squeezed and by +28 meV when stretched, so its dE/d ln V is 1.42 eV and its dE/dP is −64.0 meV per GPa."]}, "run_times": {"this_property": ["r²SCAN+rVV10 relaxation in a fixed cell, 6 runs (16 atoms, 144 k-points): from 9 s (2 steps) to 34 s (6 steps) on 16 vCPUs, summing to 1.7 min.", "r²SCAN+rVV10 single point with band energies, 3 runs (16 atoms, bands at 40 k-points): from 7 s (54 k-points) to 18 s (36 k-points) on 16 vCPUs, summing to 34 s.", "Together these used 37 vCPU-minutes."]}}